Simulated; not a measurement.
{"formula": "IrPTe", "space_group": "Pca2_1", "property": "refractive index and optical absorption", "method": {"name": "r²SCAN by independent particles, moved to HSE06's gap, without excitons, local fields, phonons or spin–orbit coupling", "program": "dft", "known_error": "In our tests on 54 crystals with direct gaps over 1.2 eV, it missed the refractive index measured below the gap by 3% on average, while Abbe numbers were about a quarter too high, and absorption near the edge was often only half the measured."}, "notes": ["If p, d or f levels of Ir and Te form a band edge, spin–orbit coupling mixes them, which can brighten a weak or forbidden transition, though not one that parity forbids.", "The onsets share the error of HSE06's gap. In our tests on nine compounds of Pd, Pt or Ir without moments, none an oxide, fluoride or chloride, HSE06 missed the measured gap by 0.3 eV on average, either way.", "Coordinates of k are in the reciprocal axes of the conventional cell."], "caution": "Some of these results are doubtful; see the notes after them.", "structure": {"cell": {"a": 6.064, "b": 6.101, "c": 6.055}, "sites": [["Ir", "4a", 0.0201, 0.2228, 0], ["P", "4a", 0.122, 0.1185, 0.3703], ["Te", "4a", 0.1163, 0.6409, 0.1086]], "relaxed_in": "r²SCAN", "starting_structure": "a calculated one from the Alexandria database"}, "values": {"refractive_index_at_long_wavelengths": 3.86, "electronic_permittivity": 14.9, "refractive_index_at_589_nm": 4.68, "refractive_index_at_589_nm_by_polarisation": {"along a": 4.55, "along b": 5.02, "along c": 4.45}, "birefringence_at_long_wavelengths": 0.152, "birefringence_at_589_nm": 0.567, "abbe_number": null, "onset_of_direct_absorption_at_1_per_μm_eV": 2.12, "onset_above_band_gap_eV": 0.75, "onset_of_direct_absorption_at_10_per_μm_eV": 2.47, "direct_absorption_at_589_nm_per_μm": 0.6, "efficiency_of_an_ideal_solar_cell_0.5_μm_thick_by_direct_absorption_percent": 11.7}, "ground_state": {"method": "r²SCAN", "program": "dft", "energy_above_hull_meV_per_atom": 5, "magnetic_order": "none"}, "notes_on_the_results": {"notes": ["Every transition is moved up by 0.44 eV, which makes the least direct gap 2.09 eV, as in HSE06. The band gap in HSE06 is 1.37 eV, and without phonons nothing is absorbed between the two.", "The transition across r²SCAN's least direct gap, at a point near k = (0.29, 0.4, 0), is weak: its Kane energy 2|p|²/m is 0.23 eV, as a mean over polarisations (0.01 along a, 0.68 along b and 0.01 along c). The first transition at that point whose mean Kane energy is 1 eV or more lies 1.16 eV higher.", "The polarisations' onsets lie close together: their spread, from where one reaches 1 per μm to where all do, is 0.07 eV.", "Up to 9 eV, the mean ε₂, smoothed by 0.1 eV, has a peak of 23 at 3.4 eV.", "Light of 589 nm lies above the direct gap, so the index there is the real part of a complex one, which we haven't tested and which can change fast with the wavelength. The mean index rises by 0.7514 from 656 to 486 nm, for an Abbe number of 4.9, which doesn't count, since the crystal absorbs at or near those wavelengths.", "Sunlight (AM1.5G) offers 34.1 mA/cm² above the band gap of 1.37 eV, of which a film 500 nm thick on a mirror, with no reflection at its front, absorbs 12.2 by direct transitions. With only the radiative loss of a perfect absorber with that gap, a film's efficiency would be 11.7%. With so indirect a gap a real film also absorbs with a phonon's help, as silicon does, and could be far more efficient.", "Spin–orbit coupling, which is left out, narrows the least direct gap by 0.10 eV, and may move the onsets by as much.", "The remaining notes are on the crystal's structure and ground state.", "Without spin–orbit coupling, a narrow gap in r²SCAN of a compound of Sb, Te, Hg or Tl can be too wide as well as too narrow."]}, "run_times": {"this_property": ["HSE06 single point with band energies (12 atoms, 5×5×5 k-mesh, bands at 11 k-points): 63 s on 16 vCPUs (AMD EPYC).", "HSE06 single point (12 atoms, 5×5×5 k-mesh): 33 s on 16 vCPUs (AMD EPYC).", "r²SCAN single point with independent-particle optics (12 atoms, 128 k-points, 141 bands, k·p interpolation between the k-points): 1.7 min on 4 vCPUs (AMD EPYC).", "r²SCAN single point with independent-particle optics (12 atoms, 128 k-points, 1 k-point for the optics, 40 empty bands): 44 s on 4 vCPUs (AMD EPYC).", "Together these used 35 vCPU-minutes."]}}